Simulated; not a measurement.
{"formula": "PbF2", "space_group": "Fm-3m", "property": "relaxed structure and ground state", "method": {"name": "r²SCAN+rVV10", "program": "dft", "spin_orbit_shift_from": {"band gap": "r²SCAN+rVV10+SOC", "formation energy": "r²SCAN+rVV10+SOC"}, "in_general": "The crystal is relaxed with density functional theory in a plane-wave PAW code, using r²SCAN+rVV10, with spin. That is r²SCAN, a meta-GGA functional, with the nonlocal rVV10 term for dispersion forces. DFT starts from a learned potential's guess (PET-MAD or PET-OMat) where that lies near the starting structure, and from the starting structure too where the guess goes far. A few collinear magnetic orders are tried wherever a moment survives, and the relaxation keeps the starting symmetry unless such an order lowers it. All this is at 0 K, for perfectly ordered crystals, without zero-point energy, spin–orbit coupling or a Hubbard U."}, "structure": {"cell": {"a": 5.892}, "sites": [["Pb", "4a", 0, 0, 0], ["F", "8c", 0.25, 0.25, 0.25]], "relaxed_in": "r²SCAN+rVV10", "starting_structure": "a measured one from the Crystallography Open Database", "before_relaxation": {"space_group": "Fm-3m", "cell": {"a": 5.94}, "sites": [["Pb", "4a", 0, 0, 0], ["F", "8c", 0.25, 0.25, 0.25]]}}, "values": {"volume_Å3_per_atom": 17.05, "density_g_per_cm3": 7.96, "formation_energy_eV_per_atom": -2.578, "cohesive_energy_eV_per_atom": 4.2, "band_gap_eV": 4.88, "least_direct_gap_eV": 5.02, "formation_energy_with_spin_orbit_eV_per_atom": -2.45, "band_gap_with_spin_orbit_eV": 4.48, "magnetic_order": "none"}, "measured": ["Measured at an unlisted temperature: a = 5.940 Å (Achary and Tyagi, Powder Diffraction, 2005; COD 9014557). The relaxed volume is 2.4% smaller."], "notes_on_the_results": {"notes": ["Relaxed PbF₂: space group Fm-3m, 3 atoms in the primitive cell, 17.05 Å³ per atom, 7.96 g/cm³", "Neighbours: Pb has 8 F at 2.55 Å [PbF₈ cube]. F has 4 Pb at 2.55 Å.", "Formation energy: −2.578 eV per atom, from fcc Pb (space group Fm-3m) and F₂ molecules.", "Magnetism: no moments survive from a start with parallel spins.", "Band gap (r²SCAN+rVV10): 4.88 eV, indirect, from W to X. The least direct gap is 5.02 eV, at X.", "Band gap in r²SCAN+rVV10, with spin–orbit coupling: 4.48 eV, against 4.88 eV without it. With it the least direct gap is 4.62 eV.", "In r²SCAN+rVV10 the coupling raises the formation energy by 0.128 eV per atom, to −2.450."]}, "run_times": {"this_calculation": ["r²SCAN+rVV10 single point, 2 runs (3 atoms): 2 s (5×5×5 k-mesh) and 6 s (6×6×6 k-mesh, spin-polarised) on 4 vCPUs (Intel Xeon).", "r²SCAN+rVV10 relaxation, 2 runs (3 atoms): 4 s (9×9×9 k-mesh, 2 steps) and 9 s (6×6×6 k-mesh, 7 steps) on 4 vCPUs (Intel Xeon).", "r²SCAN+rVV10 single point with band energies, 2 runs (3 atoms, 6×6×6 k-mesh): 3 s (bands at 47 k-points) and 3 s (bands at 9 k-points) on 4 vCPUs (Intel Xeon).", "r²SCAN+rVV10+SOC single point with band energies, 2 runs (3 atoms, 5×5×5 k-mesh): 5 s (bands at 10 k-points) and 11 s (with a search for the band edges over many further k-points) on 4 vCPUs (Intel Xeon).", "Together these used 2.9 vCPU-minutes."]}}